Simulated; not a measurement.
{"formula": "GdAgSi", "space_group": "P-62m", "property": "altermagnetism and spin splitting", "method": {"name": "r²SCAN", "program": "dft", "known_error": "Its classing of a given order agreed with a second analysis for all 137 antiferromagnets in our tests, so it is as sure as the calculated order and structure."}, "notes": ["These values belong to the calculated collinear order, which may well not be the real one, and another order would have others.", "The remaining notes are on the crystal's structure and ground state.", "r²SCAN can choose the wrong magnetic order in a metal."], "caution": "The crystal's structure or ground state is in some doubt; see the notes after the results.", "structure": {"cell": {"a": 7.087, "c": 4.226}, "sites": [["Gd", "3f", 0.4173, 0, 0], ["Ag", "3g", 0.7512, 0, 0.5], ["Si", "1a", 0, 0, 0], ["Si", "2d", "1/3", "2/3", 0.5]], "relaxed_in": "r²SCAN", "starting_structure": "a calculated one from the Materials Project"}, "values": {"is_altermagnet": false, "largest_spin_moment_within_a_sphere_μB": 7.09}, "ground_state": {"method": "r²SCAN", "program": "dft", "energy_above_hull_meV_per_atom": 0, "magnetic_order": "antiferromagnetic", "kind_of_order_is_decided_in_this_method": false}, "notes_on_the_results": {"notes": ["In the calculated order, spins are opposed in 1/3 of the Gd–Gd pairs at 3.69 Å and in none at 4.23 Å. The real crystal's pattern can be another.", "It isn't an altermagnet, since a translation takes one spin's atoms to the other's, which makes the two spins' bands the same at every k-point. None of the orders that were searched is one.", "The remaining notes are on the crystal's structure and ground state.", "Learned potentials relaxed some other structures of this formula and put them higher, and DFT didn't calculate them, so one may still be lower.", "The magnetic order is undecided, since the lowest states are too close to rank with confidence."]}}